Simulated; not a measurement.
{"formula": "Sr3Ga4Ge4", "space_group": "C2/m", "property": "plasma frequency and Fermi velocity", "method": {"name": "r²SCAN", "program": "The DFT code and BoltzTraP2 26.3.1", "known_error": "In our tests on 28 metals, its plasma frequencies missed the measured ones by 13% in the median and were mostly too high, most of all in the magnets Fe and FeSn, at 1.7 and 2.6 times the measured."}, "notes": ["BoltzTraP2 interpolated the bands from 1662 irreducible k-points. The sums over the Fermi surface are at 300 K, without spin–orbit coupling. The plasma frequency is Drude's, unscreened. All electrons are taken to have one mean free path λ, which isn't calculated. Correlations that make electrons heavier are left out."], "structure": {"cell": {"a": 25.331, "b": 4.257, "c": 4.901, "beta": 100}, "sites": [["Sr", "2a", 0, 0, 0], ["Sr", "4i", 0.3541, 0, 0.8737], ["Ga", "4i", 0.0956, 0, 0.51], ["Ga", "4i", 0.2467, 0, 0.256], ["Ge", "4i", 0.1954, 0, 0.699], ["Ge", "4i", 0.4514, 0, 0.3868]], "relaxed_in": "r²SCAN", "starting_structure": "a calculated one from the Alexandria database"}, "values": {"plasma_frequency_eV": 3.13, "rms_fermi_velocity_1e5_m_per_s": 6.04, "resistivity_times_mean_free_path_1e-16_ohm_m2": 33.4, "lowest_plasma_frequency_eV": 2.18, "highest_plasma_frequency_eV": 3.93, "resistivity_times_mean_free_path_along_best_axis_1e-16_ohm_m2": 25.8, "resistivity_times_mean_free_path_along_worst_axis_1e-16_ohm_m2": 52.1}, "ground_state": {"method": "r²SCAN", "program": "dft", "energy_above_hull_meV_per_atom": 50, "magnetic_order": "none"}, "notes_on_the_results": {"notes": ["The plasma frequency is 3.93 eV at 4° from c, 3.04 along b and 2.18 at 4° from the normal to the bc plane, with a root mean square of 3.13. On their own k-mesh, these sums have 0.24 states per eV and atom at the Fermi level.", "The resistivity times λ is 25.8 × 10⁻¹⁶ Ω m² at 5° from the normal to the ab plane, 31.4 along b and 52.1 at 5° from a, with a harmonic mean of 33.4."]}, "run_times": {"this_property": ["r²SCAN single point with band energies, 7 runs (11 atoms, 196 k-points): from 13 s (bands at 85 k-points) to 56 s (bands at 1,662 k-points) on 16 vCPUs (AMD EPYC), summing to 3.2 min.", "BoltzTraP2, band interpolation and Boltzmann transport, 4 runs (11 atoms, 5 bands): from 3 s (85 irreducible k-points) to 13 s (1,662 irreducible k-points) on 4 vCPUs (Intel Xeon), summing to 26 s.", "Together these used 53 vCPU-minutes."]}}